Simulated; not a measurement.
{"formula": "ZnVP2O7", "space_group": "P-1", "property": "Bader charges", "method": {"name": "r²SCAN+U (U = 1 eV on V), with Bader's analysis of the density", "program": "our DFT code", "known_error": "In our tests on over 100 crystals, our DFT code's and VASP's mean charges of an element differed by 0.01 e in the median, and by about 0.3 e at most, in perchlorates, where our DFT code's match a calculation with all the electrons."}, "notes": ["Sites are numbered by element in the order of the structure's list, and are given only where an element's atoms differ by 0.05 e or more.", "A Bader charge is not an oxidation state: in a salt it's usually smaller, and in an alloy it also counts how the atoms share the space.", "Our own script averages the atoms' charges, and gives any maximum of the density on a bond between two like atoms of a non-metal or metalloid to those atoms.", "The remaining notes are on the crystal's structure and ground state.", "In our tests on oxides, the gap in r²SCAN with a U missed measured ones by 0.5 eV on average, and was about as often too wide as too narrow.", "r²SCAN+U can choose the wrong magnetic order, or give one to a crystal that really has none."], "caution": "The crystal's structure or ground state is in some doubt; see the notes after the results.", "values": {"mean_charges_e": {"Zn": 1.45, "V": 1.61, "P": 3.89, "O": -1.55}, "charges_of_unlike_sites_e": {"O1": -1.51, "O2": -1.54, "O3": -1.52, "O4": -1.56, "O5": -1.56, "O6": -1.63, "O7": -1.52}, "mean_basin_volumes_Å3": {"Zn": 9.8, "V": 10.6, "P": 2.7, "O": 13.7}}, "structure": {"cell": {"a": 5.178, "b": 6.561, "c": 7.709, "alpha": 78.57, "beta": 85.08, "gamma": 71.99}, "sites": [["Zn", "2i", 0.1784, 0.3437, 0.3701], ["V", "2i", 0.1622, 0.8409, 0.8529], ["P", "2i", 0.3066, 0.8078, 0.4251], ["P", "2i", 0.2763, 0.3125, 0.8737], ["O", "2i", 0.1403, 0.6495, 0.4329], ["O", "2i", 0.1538, 0.0381, 0.338], ["O", "2i", 0.0881, 0.547, 0.8233], ["O", "2i", 0.1109, 0.1528, 0.9187], ["O", "2i", 0.4832, 0.2887, 0.0041], ["O", "2i", 0.5792, 0.7311, 0.3152], ["O", "2i", 0.419, 0.7953, 0.6068]], "relaxed_in": "r²SCAN+U (U = 1 eV on V)", "starting_structure": "a calculated one from the Materials Project"}, "ground_state": {"method": "r²SCAN+U", "program": "our DFT code", "energy_above_hull_meV_per_atom": 21, "magnetic_order": "antiferromagnetic"}, "notes_on_the_results": {"notes": ["The remaining notes are on the crystal's structure and ground state.", "The crystal's relaxation moved far from the starting structure.", "Another structure of this formula, one from the Materials Project in space group P2_1/c, lies 8 meV per atom below the crystal."]}, "run_times": {"this_property": ["Our DFT code, r²SCAN+U single point with Bader charges (22 atoms, 168 k-points, spin-polarised): 1.9 min on 16 vCPUs (Intel Xeon)."]}}